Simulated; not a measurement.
{"formula": "Ca2TlN", "space_group": "Cmcm", "property": "optical response and colour of a metal", "method": {"name": "r²SCAN", "program": "dft", "known_error": "In our tests on 21 metals, its reflectance near 633 nm missed the measured one by 4 percentage points in the median, but by 19 to 28 in copper, TiN and AuAl₂, and in an earlier test by 38 in VN."}, "notes": ["The spectrum is that of independent particles, without local fields or spin–orbit coupling. The free electrons' damping isn't calculated, but taken as 0.1 eV. The transitions between bands are smeared by 0.1 eV, and their lifetimes, which would smooth peaks and dips, are left out.", "A reflectance is a flat surface's at normal incidence, and the colour is that of its mirror reflection in daylight. They and ε are means over polarisations. The film is free-standing and has that mean ε, and the sunlight is AM1.5G. The sphere is far smaller than the wavelength, and a value for a range is a mean over photon energy.", "The lowest plasmon is taken as the first energy at which ε₁ rises through zero with an ε₂ under 2, or under 5 if that zero is sharp. The strongest peak of energy loss can lie far higher."], "structure": {"cell": {"a": 3.502, "b": 20.268, "c": 4.997}, "sites": [["Ca", "4c", 0, 0.1217, 0.25], ["Ca", "4c", 0, 0.2808, 0.25], ["Tl", "4c", 0, 0.4573, 0.25], ["N", "4c", 0, 0.6995, 0.25]], "relaxed_in": "r²SCAN", "starting_structure": "a calculated one, made by putting other elements into a structure from the Materials Project or the Crystallography Open Database and relaxing it with the learned potential PET-OMat"}, "values": {"unscreened_plasma_energy_of_free_electrons_eV": 3.11, "least_unscreened_plasma_energy_over_polarisations_eV": 0.51, "polarisation_of_plasmon_and_onset": "along a", "lowest_plasmon_eV": 5.58, "interband_onset_eV": null, "reflectance_percent": {"450 nm": 37, "550 nm": 39, "633 nm": 51, "650 nm": 54}, "permittivity_at_633_nm": {"ε1": 1.1, "ε2": 8.9}, "interband_ε2": {"0.5 eV": 51, "0.75 eV": 15, "1 eV": 6.3, "1.25 eV": 5.5, "1.5 eV": 8.0, "2 eV": 8.1, "3 eV": 11, "5 eV": 4.2}, "colour_CIELAB": {"L*": 70, "a*": 7, "b*": 6, "C*": 9}, "sunlight_absorbed_by_an_opaque_piece_percent": 50, "daylight_through_a_10_nm_film_percent": 49, "width_of_hyperbolic_range_eV": 1.27, "absorption_of_a_small_sphere_in_water_um2_per_um3": {"400 to 700 nm": 26, "700 to 1350 nm": 4.3}, "mean_interband_ε2_from_800_to_2500_nm": 13}, "ground_state": {"method": "r²SCAN", "program": "dft", "energy_above_hull_meV_per_atom": 0, "magnetic_order": "none"}, "notes_on_the_results": {"notes": ["The free electrons' plasma energy is 3.11 eV (4.4 along a, 0.5 along b and 3.1 along c). The plasmon is given for light polarised along a, where the crystal conducts best. That polarisation's ε₁ first rises through zero at 2.63 eV, but with an ε₂ of 2.6 that is too damped to count as a plasmon. With such a loss a zero counts only if its width is under a fifth of its energy, and this one's width is 1.19 eV. The lowest zero that is sharp, or has little loss, is the plasmon at 5.58 eV. By axis, the lowest plasmons are: 5.58 eV (a zero at 2.63 eV is too damped) along a, 4.90 eV (a zero at 3.71 eV is too damped) along b and 0.90 eV along c.", "Up to 8 eV, the mean ε₂ of the transitions between bands has local peaks of 53 at 0.5 eV, 12 at 1.7 eV and 11 at 2.9 eV. For light polarised along a, the ε₂ of the transitions between bands is already over 1 at 0.3 eV, the lowest energy that is looked at, so no onset is given. A clear window, in which it stays under 1 just above the plasmon, is looked for only where the plasmon lies under 5 eV.", "At 633 nm, by axis, ε is −4.4 + 2.5i along a, 8.9 + 9.1i along b and −1.1 + 15i along c. Depending on the polarisation, it reflects 68% along a, 35% along b and 51% along c, a contrast of 33 points.", "Between 0.5 and 5 eV, a small sphere of it in water absorbs with its most prominent peak at 2.11 eV, where its cross-section for each volume is 37 μm² per μm³ and ε is −3.2 + 2.6i for the polarisation that absorbs most. By 5 eV that cross-section has risen further, to 86. The sphere's plasmon needs ε₁ near −3.5 and a small ε₂.", "From 0.55 eV to 1.82 eV the crystal is hyperbolic: ε₁ is negative for one polarisation and positive for another, and in both larger in size than ε₂. The loss matters least at 1.06 eV, where ε is −32 + 10i along a, 16 + 5.0i along b and 5.7 + 5.5i along c. Its lower end is set by the negative ε₁, and just beyond it ε is −29 + 30i along c. Its upper end is set by the positive ε₁, and just beyond it ε is 11 + 11i along b. The next widest such range is from 1.98 to 2.19 eV."]}, "run_times": {"this_property": ["r²SCAN single point with independent-particle optics (8 atoms, 384 k-points, 192-point k-mesh for the optics, 111 bands, k·p interpolation between the k-points): 3.1 min on 4 vCPUs (Intel Xeon)."]}}